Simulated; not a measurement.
{"formula": "LiBaYCl6", "space_group": "P-31c", "property": "relaxed structure and formation energy", "method": {"name": "r²SCAN+rVV10", "program": "dft"}, "notes": ["A learned potential took the relaxation's first steps, and DFT finished it. No distortion of lower symmetry was looked for, except any that an order of spins or orbitals brings, so the crystal may be unstable against one.", "The hull is built from a list of measured and predicted phases of these elements, in the same method. Most of those were relaxed by a learned potential and then loosely by DFT, which in a few left the potential's cell as it was.", "In our tests the cohesive energies of 22 transition metals missed by 0.4 eV per atom on average, and a compound carries its elements' errors in proportion.", "The formation energy is relative to bcc Li, bcc Ba, hcp Y (ferromagnetic in r²SCAN+rVV10, unlike the real metal; the moments lower that metal by about 40 meV per Y atom) and Cl₂ molecules.", "Our list of phases has no other structure of this formula, so none was compared.", "The gap of a halide in r²SCAN+rVV10 is typically 25 to 35% too narrow, by our tests."], "structure": {"cell": {"a": 6.715, "c": 13.202}, "sites": [["Li", "2c", "1/3", "2/3", 0.25], ["Ba", "2b", 0, 0, 0], ["Y", "2d", "2/3", "1/3", 0.25], ["Cl", "12i", 0.0076, 0.3725, 0.1368]], "relaxed_in": "r²SCAN+rVV10", "before_relaxation": {"source": "a calculated one from the Alexandria database", "space_group": "P-31c", "cell": {"a": 6.838, "c": 13.439}, "sites": [["Li", "2c", "1/3", "2/3", 0.25], ["Ba", "2b", 0, 0, 0], ["Y", "2d", "2/3", "1/3", 0.25], ["Cl", "12i", 0.0037, 0.368, 0.1386]]}}, "values": {"formation_energy_eV_per_atom": -2.647, "energy_above_hull_meV_per_atom": 51, "cohesive_energy_eV_per_atom": 4.43, "band_gap_eV": 5.73, "gap_is_direct": false, "least_direct_gap_eV": 5.77, "density_g_per_cm3": 2.87, "volume_Å3_per_atom": 28.64, "magnetic_order": "none", "dimensions_of_bonding": 3, "is_polar": false, "nearest_neighbours_Å": {"Li–Cl": 2.57, "Y–Cl": 2.63, "Ba–Cl": 3.07}, "neighbours": {"Li": "6 Cl at 2.57 Å [LiCl₆ octahedron, angles 85 to 96°]", "Ba": "6 Cl at 3.07 Å [BaCl₆ octahedron]", "Y": "6 Cl at 2.63 Å [YCl₆ octahedron, angles 82 to 96°]", "Cl": "1 Li at 2.57 Å, 1 Y at 2.63 Å and 1 Ba at 3.07 Å"}, "shortest_distances_of_other_pairs_Å": {"Li–Y": 3.88}, "lowest_mixture_of_other_formulas": [{"formula": "BaYCl5", "space_group": "C2/c", "share_of_atoms": 0.778, "formation_energy_eV_per_atom": -2.86, "structure_is_from": "the Materials Project"}, {"formula": "LiCl", "space_group": "Fm-3m", "share_of_atoms": 0.222, "formation_energy_eV_per_atom": -2.126, "structure_is_from": "the Materials Project"}], "energy_above_that_mixture_meV_per_atom": 51}, "notes_on_the_results": {"notes": ["Through its 6 Cl, Li shares edges with 3 Y, and corners with 6 Ba. Through its 6 Cl, Ba shares corners with 6 Li and 6 Y. Through its 6 Cl, Y shares edges with 3 Li, and corners with 6 Ba.", "No moments survive from a start with parallel spins.", "The band gap is indirect, from a point near k = (0.33, 0, 0) to a point near k = (0.3, 0.29, 0.14). The least direct gap lies at a point near k = (0.29, 0.24, 0.05). Here k is in the reciprocal axes of the conventional cell."], "on_the_method": {"known_error": "On compounds with a large volume per atom in our tests, it missed measured formation enthalpies by 0.06 eV per atom and volumes by 1.7% on average. Its competing phases and elements may have used any of our builds. Put on one zero, their energies agreed within 0.13 meV per atom in nine of ten, but about one magnetic run in fifty ended in another state."}}, "run_times": {"relaxation_and_ground_state": ["The learned potential PET-MAD, first guess at the structure, which DFT may not use (18 atoms): 13 s on 4 vCPUs (Intel Xeon).", "r²SCAN+rVV10 single point, 2 runs (18 atoms): 10 s (75 k-points) and 17 s (32 k-points, spin-polarised) on 4 vCPUs (AMD EPYC).", "r²SCAN+rVV10 relaxation (18 atoms, 32 k-points, 5 steps): 7 s on 16 vCPUs (AMD EPYC).", "r²SCAN+rVV10 single point with band energies, 3 runs (18 atoms, 32 k-points): from 6 s (bands at 26 k-points) to 7 s (bands at 39 k-points) on 16 vCPUs, summing to 19 s.", "Together these used 9.6 vCPU-minutes."]}}